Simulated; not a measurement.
{"series": "AlN with 8 X on cation sites and 8 Zr on cation sites, in a cell of 48 formula units, as a film at +1% strain", "what_changes": "the element X", "about": "These values are gathered from the members' own records, and the series may have further members that aren't given here. A pair of members is compared in the methods that have both. The methods disagree on it if two put it in opposite orders, each by more than any stated margin, and it's otherwise too close to tell if one is within that margin. Signs are counted likewise. A percentage is null where the mean size is within the margin. Agreement between methods doesn't show that they're right.", "quantities": [{"quantity": "the wurtzite phase's gap, in eV", "methods_and_checks": ["DFT, from structures that the learned potential PET-MAD proposed. Each semilocal functional has its own relaxations, and any other method is a single point on those of r²SCAN+rVV10. A film is a bulk cell, strained from its own composition's stress-free wurtzite phase. The gap counts a defect's level. The nearest checks against measurements follow. The HSE06 gap, against AlScN, AlBN, AlYN and ZnMgO films: 12% off on 13 values (mark 10%); the changes are 39% off; 7 of 8 go the right way. This missed our marks."], "members": [{"member": "Mg", "r²SCAN+rVV10": 2.27, "r²SCAN": 2.29, "PBEsol": 1.9, "LDA": 1.85, "HSE06": 3.06}, {"member": "Ca", "r²SCAN+rVV10": 1.87, "r²SCAN": 1.9, "PBEsol": 1.54, "LDA": 1.48, "HSE06": 2.63}, {"member": "Zn", "r²SCAN+rVV10": 2.14, "r²SCAN": 2.17, "PBEsol": 1.81, "LDA": 1.75, "HSE06": 2.97}], "agreement": {"margin": 0.03, "all methods": {"on_each_member's_sign": {"agree": 3, "disagree": 0}, "on_each_pair's_order": {"agree": 3, "disagree": 0}}, "r²SCAN against r²SCAN+rVV10": {"on_each_member's_sign": {"agree": 3, "disagree": 0}, "on_each_pair's_order": {"agree": 3, "disagree": 0}, "mean_difference": 0.0267, "mean_absolute_difference_as_percent_of_the_mean_size": 1.3, "mean_absolute_difference_in_changes_between_members_as_percent_of_their_mean_size": 2.5}, "PBEsol against r²SCAN+rVV10": {"on_each_member's_sign": {"agree": 3, "disagree": 0}, "on_each_pair's_order": {"agree": 3, "disagree": 0}, "mean_difference": -0.343, "mean_absolute_difference_as_percent_of_the_mean_size": 16.4, "mean_absolute_difference_in_changes_between_members_as_percent_of_their_mean_size": 10.0}, "LDA against r²SCAN+rVV10": {"on_each_member's_sign": {"agree": 3, "disagree": 0}, "on_each_pair's_order": {"agree": 3, "disagree": 0}, "mean_difference": -0.4, "mean_absolute_difference_as_percent_of_the_mean_size": 19.1, "mean_absolute_difference_in_changes_between_members_as_percent_of_their_mean_size": 7.5}, "HSE06 against r²SCAN+rVV10": {"on_each_member's_sign": {"agree": 3, "disagree": 0}, "on_each_pair's_order": {"agree": 3, "disagree": 0}, "mean_difference": 0.793, "mean_absolute_difference_as_percent_of_the_mean_size": 37.9, "mean_absolute_difference_in_changes_between_members_as_percent_of_their_mean_size": 17.5}}}, {"quantity": "the barrier to uniform reversal by the layered hexagonal structure, in meV per formula unit", "methods_and_checks": ["DFT, from structures that the learned potential PET-MAD proposed. Each semilocal functional has its own relaxations, and any other method is a single point on those of r²SCAN+rVV10. A film is a bulk cell, strained from its own composition's stress-free wurtzite phase. A barrier is its top over the starting state, so it leaves out the larger climb from any lower structure on the way. Barriers have no measured values. The nearest checks against measurements follow, for r²SCAN+rVV10. The steepest slope of a uniform reversal's energy against its polarisation, in stress-free cells, against alloy films' coercive fields: 4.0 times as large on 9 values (mark 50%). This missed our marks. In clamped AlScN it's 6 times. Films switch by nuclei and moving walls. That slope's relative changes, against those of coercive fields: the changes are 39% off; 12 of 14 go the right way. This met our marks."], "members": [{"member": "Mg", "r²SCAN+rVV10": 194.9, "r²SCAN": 203.4, "PBEsol": 160.5, "LDA": 158.0, "HSE06": 190.6}, {"member": "Ca", "r²SCAN+rVV10": 250.2, "r²SCAN": 258.9, "PBEsol": 209.9, "LDA": 206.3, "HSE06": 248.9}, {"member": "Zn", "r²SCAN+rVV10": 254.5, "r²SCAN": 260.5, "PBEsol": 220.1, "LDA": 224.1, "HSE06": 253.3}], "agreement": {"margin": 2.0, "all methods": {"on_each_member's_sign": {"agree": 3, "disagree": 0}, "on_each_pair's_order": {"agree": 2, "disagree": 0, "too_close_to_tell": 1}}, "r²SCAN against r²SCAN+rVV10": {"on_each_member's_sign": {"agree": 3, "disagree": 0}, "on_each_pair's_order": {"agree": 2, "disagree": 0, "too_close_to_tell": 1}, "mean_difference": 7.73, "mean_absolute_difference_as_percent_of_the_mean_size": 3.3, "mean_absolute_difference_in_changes_between_members_as_percent_of_their_mean_size": 4.5}, "PBEsol against r²SCAN+rVV10": {"on_each_member's_sign": {"agree": 3, "disagree": 0}, "on_each_pair's_order": {"agree": 3, "disagree": 0}, "mean_difference": -36.4, "mean_absolute_difference_as_percent_of_the_mean_size": 15.6, "mean_absolute_difference_in_changes_between_members_as_percent_of_their_mean_size": 9.9}, "LDA against r²SCAN+rVV10": {"on_each_member's_sign": {"agree": 3, "disagree": 0}, "on_each_pair's_order": {"agree": 3, "disagree": 0}, "mean_difference": -37.1, "mean_absolute_difference_as_percent_of_the_mean_size": 15.9, "mean_absolute_difference_in_changes_between_members_as_percent_of_their_mean_size": 22.7}, "HSE06 against r²SCAN+rVV10": {"on_each_member's_sign": {"agree": 3, "disagree": 0}, "on_each_pair's_order": {"agree": 3, "disagree": 0}, "mean_difference": -2.27, "mean_absolute_difference_as_percent_of_the_mean_size": 1.0, "mean_absolute_difference_in_changes_between_members_as_percent_of_their_mean_size": 5.2}}}, {"quantity": "the barrier on the lowest free path found, in meV per formula unit", "methods_and_checks": ["DFT, from structures that the learned potential PET-MAD proposed. Each semilocal functional has its own relaxations, and any other method is a single point on those of r²SCAN+rVV10. A film is a bulk cell, strained from its own composition's stress-free wurtzite phase. A barrier is its top over the starting state, so it leaves out the larger climb from any lower structure on the way. On a free path the rows of atoms needn't reverse in step, so its barrier depends on the cell's size. The main method is r²SCAN+rVV10. The other methods have only the saddle that is highest in the main one. Barriers have no measured values. The nearest checks against measurements follow, for r²SCAN+rVV10. The steepest slope of a uniform reversal's energy against its polarisation, in stress-free cells, against alloy films' coercive fields: 4.0 times as large on 9 values (mark 50%). This missed our marks. In clamped AlScN it's 6 times. Films switch by nuclei and moving walls. That slope's relative changes, against those of coercive fields: the changes are 39% off; 12 of 14 go the right way. This met our marks."], "members": [{"member": "Mg", "r²SCAN+rVV10": 56.1, "r²SCAN": 54.5, "PBEsol": 54.2, "LDA": 54.7, "HSE06": 54.3}, {"member": "Ca", "r²SCAN+rVV10": 41.4, "r²SCAN": 40.2, "PBEsol": 39.2, "LDA": 39.2, "HSE06": 40.1}, {"member": "Zn", "r²SCAN+rVV10": 67.1, "r²SCAN": 65.7, "PBEsol": 62.5, "LDA": 63.7, "HSE06": 65.7}], "agreement": {"margin": 2.0, "all methods": {"on_each_member's_sign": {"agree": 3, "disagree": 0}, "on_each_pair's_order": {"agree": 3, "disagree": 0}}, "r²SCAN against r²SCAN+rVV10": {"on_each_member's_sign": {"agree": 3, "disagree": 0}, "on_each_pair's_order": {"agree": 3, "disagree": 0}, "mean_difference": -1.4, "mean_absolute_difference_as_percent_of_the_mean_size": 2.6, "mean_absolute_difference_in_changes_between_members_as_percent_of_their_mean_size": 1.6}, "PBEsol against r²SCAN+rVV10": {"on_each_member's_sign": {"agree": 3, "disagree": 0}, "on_each_pair's_order": {"agree": 3, "disagree": 0}, "mean_difference": -2.9, "mean_absolute_difference_as_percent_of_the_mean_size": 5.3, "mean_absolute_difference_in_changes_between_members_as_percent_of_their_mean_size": 10.5}, "LDA against r²SCAN+rVV10": {"on_each_member's_sign": {"agree": 3, "disagree": 0}, "on_each_pair's_order": {"agree": 3, "disagree": 0}, "mean_difference": -2.33, "mean_absolute_difference_as_percent_of_the_mean_size": 4.3, "mean_absolute_difference_in_changes_between_members_as_percent_of_their_mean_size": 7.8}, "HSE06 against r²SCAN+rVV10": {"on_each_member's_sign": {"agree": 3, "disagree": 0}, "on_each_pair's_order": {"agree": 3, "disagree": 0}, "mean_difference": -1.5, "mean_absolute_difference_as_percent_of_the_mean_size": 2.7, "mean_absolute_difference_in_changes_between_members_as_percent_of_their_mean_size": 1.9}}}, {"quantity": "the polarisation that reverses by the layered hexagonal structure, in μC/cm²", "methods_and_checks": ["DFT, from structures that the learned potential PET-MAD proposed. Each semilocal functional has its own relaxations, and any other method is a single point on those of r²SCAN+rVV10. A film is a bulk cell, strained from its own composition's stress-free wurtzite phase. The nearest checks against measurements follow, for r²SCAN+rVV10. The polarisation, against the remanent one of AlScN, AlBN, AlYN, AlGdN, GaScN and ZnMgO films: 7% off on 15 values (mark 10%); the changes are 37% off; 6 of 6 go the right way. This met our marks."], "members": [{"member": "Mg", "r²SCAN+rVV10": 108.5, "r²SCAN": 109.0, "PBEsol": 106.5, "LDA": 107.1}, {"member": "Ca", "r²SCAN+rVV10": 105.3, "r²SCAN": 105.6, "PBEsol": 103.8, "LDA": 104.3}, {"member": "Zn", "r²SCAN+rVV10": 113.3, "r²SCAN": 113.5, "PBEsol": 111.8, "LDA": 112.9}], "agreement": {"margin": 0.3, "all methods": {"on_each_member's_sign": {"agree": 3, "disagree": 0}, "on_each_pair's_order": {"agree": 3, "disagree": 0}}, "r²SCAN against r²SCAN+rVV10": {"on_each_member's_sign": {"agree": 3, "disagree": 0}, "on_each_pair's_order": {"agree": 3, "disagree": 0}, "mean_difference": 0.333, "mean_absolute_difference_as_percent_of_the_mean_size": 0.3, "mean_absolute_difference_in_changes_between_members_as_percent_of_their_mean_size": 3.7}, "PBEsol against r²SCAN+rVV10": {"on_each_member's_sign": {"agree": 3, "disagree": 0}, "on_each_pair's_order": {"agree": 3, "disagree": 0}, "mean_difference": -1.67, "mean_absolute_difference_as_percent_of_the_mean_size": 1.5, "mean_absolute_difference_in_changes_between_members_as_percent_of_their_mean_size": 6.2}, "LDA against r²SCAN+rVV10": {"on_each_member's_sign": {"agree": 3, "disagree": 0}, "on_each_pair's_order": {"agree": 3, "disagree": 0}, "mean_difference": -0.933, "mean_absolute_difference_as_percent_of_the_mean_size": 0.9, "mean_absolute_difference_in_changes_between_members_as_percent_of_their_mean_size": 12.5}}}]}